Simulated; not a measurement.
{"property": "how strain changes a hop's barrier", "host": "hcp Ti", "formula": "Ti", "defect": "W on a site of Ti paired with a vacancy of Ti", "symbol": "W_Ti–v_Ti", "method": "Plane-wave PAW DFT, in a supercell of 96 sites with 4×4×3 k-points, Methfessel–Paxton smearing of 0.2 eV and the defect's own symmetry, at 0 K and without vibrations, dispersion or spin–orbit coupling. The starts are the lowest form and the highest saddle of the lowest path for long-range travel that a search with elastic bands had found in r²SCAN, without strain and with an older build. That path keeps the vacancy within 4.2 Å of the guest. PBEsol relaxed the atoms to 0.005 eV/Å without strain, and to 0.01 at each strain of the series. The saddle, to twice those forces, came from a minimum-mode search on 2×2×2 k-points that tested its curvature and order once but not its ends, and was mostly followed by relaxations across that mode and our own Newton steps along it. r²SCAN and RPBE each moved the atoms again, without strain. Each method has its own lattice and elastic constants, and its cutoff's middle is 390 eV in PBEsol, 450 eV in r²SCAN and 390 eV in RPBE. Each relaxed cell was searched for lower electronic states of that symmetry. A strained one starts from the unstrained structure and magnetic order, so another form may come lower under strain. Dipoles come from the stress less the perfect supercell's, averaged over the defect's own symmetry.", "known_error": "This kind missed its check against measurements. The main methods missed five measured migration volumes, all small and four of them in metals, by 93% of their mean size on average, and one in its sign. PBEsol came within 15% on average of ten activation volumes of diffusion in Cu, Ag, Au and Al, but those are mostly the vacancy's formation. Five interstitials' anisotropies at rest in bcc metals came within 4% on average, though four were measured only as one range. No compound or saddle's anisotropy was checked. The k-mesh suits the barrier and the migration volume, in which its error mostly cancels, but is coarse for each state's own relaxation volume and dipole. ", "definitions": "Strain and stress are positive in tension. The conventional cell's a lies along x and its b in the plane of x and y, and tensors are listed as xx, yy, zz, yz, xz and xy. The elastic dipole is minus the formation energy's slope in the strain, with the atoms' chemical potentials fixed. The relaxation volume is that energy's slope in the pressure, where 1 Å³ is 6.24 meV/GPa. It's the crystal's change of volume at a fixed number of sites. An atom's listed neighbours are only its nearest, and may leave out bonds that are over about a tenth longer. So these volumes and the series leave out the new site that a vacancy's atom may take elsewhere, which its formation volume and enthalpy would include. The barrier is the saddle's energy over the lowest form's, which needn't lie beside it, and leaves out the defect's formation. The migration dipole is the saddle's less the mean over the lowest form's orientations, and a positive migration volume means that pressure raises the barrier. Under biaxial strain the crystal is a film on the named plane with a free face, and under uniaxial stress a bar along the named direction with free sides, both by linear elasticity. Slopes are for the printed orientation under each equivalent plane or direction. The series takes at each sign the one that lowers the energy most, as if the defect could turn, and does so for the form and the saddle separately, so it gives the easiest copy of this hop, which needn't be enough for long-range travel. The barrier's slopes hold only while a strain splits the lowest form's orientations by less than kT.", "notes": ["In this host the slopes under biaxial strain or uniaxial stress may depend on the k-mesh. In three of eight repeats on a finer k-mesh in non-cubic metals, a single defect's slope under biaxial strain or uniaxial stress moved by 12 to 17%, while its volume held.", "Another form lay within 0.15 eV of the lowest, and could fall below it under strain.", "Another path's top lay within 0.15 eV of this saddle, and could come lower under strain.", "Without strain, one such path runs only within one plane, or any equivalent one, and the search found none as low that spreads further."], "host_crystal": {"space_group": "P6_3/mmc", "a_b_c_Å": {"PBEsol": [2.901, 2.901, 4.589], "r²SCAN": [2.935, 2.935, 4.637], "RPBE": [2.967, 2.967, 4.695]}, "volume_per_atom_Å3": {"PBEsol": 16.72, "r²SCAN": 17.3, "RPBE": 17.89}, "bulk_modulus_GPa": {"PBEsol": 120, "r²SCAN": 118, "RPBE": 106}, "elastic_constants_in_PBEsol_GPa": {"C11": 178, "C12": 95, "C13": 82, "C33": 201, "C44": 41, "C66": 41}}, "lowest_form": {"structure_in_PBEsol": {"point_group_within_0.04_Å": "m", "in_words": "One W has 11 Ti at 2.74 to 3.00 Å, and lies 0.19 Å from a site of Ti, which in the perfect crystal has 12 neighbours at a mean 2.87 Å. A site of Ti, which in the perfect crystal has 12 neighbours at a mean 2.87 Å, is empty, with 11 Ti at 2.74 to 2.94 Å and 1 W at 2.94 Å from its middle.", "nearest_atoms_Å": ["W 0.81 -1.22 0.00", "Ti 0.57 0.36 2.22", "Ti 0.57 0.36 -2.22", "Ti -2.04 -1.23 0.00", "Ti 3.57 -1.32 0.00", "Ti 2.01 1.27 0.00", "Ti 2.07 -2.13 2.30", "Ti 2.07 -2.13 -2.30", "Ti -0.81 2.90 2.24", "Ti -0.81 2.90 -2.24", "Ti 2.04 -3.77 0.00", "Ti -2.30 0.41 2.29", "Ti -2.30 0.41 -2.29", "Ti -3.71 1.26 0.00", "Ti -2.31 3.71 0.00", "Ti -0.76 -2.12 2.30", "Ti -0.76 -2.12 -2.30", "Ti 0.69 3.75 0.00", "Ti -0.78 -3.77 0.00"]}, "elastic_dipole_eV": {"PBEsol": [-7.8, -4.8, -7.4, 0.0, 0.0, -2.7], "r²SCAN": [-6.4, -6.3, -7.3, 0.0, 0.0, -1.9], "RPBE": [-6.6, -5.2, -6.6, 0.0, 0.0, -2.2]}, "relaxation_volume_Å3": {"PBEsol": -8.9, "r²SCAN": -9.1, "RPBE": -9.3}}, "saddle": {"structure_in_PBEsol": {"point_group_within_0.04_Å": "m", "in_words": "One W has 1 Ti at 2.49 Å and 5 Ti at 2.70 to 2.86 Å, and lies 0.98 Å from a site of Ti, which in the perfect crystal has 12 neighbours at a mean 2.87 Å. A site of Ti, which in the perfect crystal has 12 neighbours at a mean 2.87 Å, is empty, with 1 W at 2.01 Å, 10 Ti at 2.73 to 2.93 Å and 1 Ti at 3.15 Å from its middle.", "nearest_atoms_Å": ["W 0.36 -0.94 0.00", "Ti -2.00 -1.74 0.00", "Ti 1.16 0.16 2.33", "Ti 1.16 0.16 -2.33", "Ti -0.31 -2.38 2.21", "Ti -0.31 -2.38 -2.21", "Ti -1.74 0.08 2.19", "Ti -1.74 0.08 -2.19", "Ti -0.36 2.57 2.21", "Ti -0.36 2.57 -2.21", "Ti 1.11 3.38 0.00", "Ti -3.21 0.99 0.00", "Ti 2.52 0.93 0.00", "Ti -1.87 3.46 0.00"]}, "elastic_dipole_eV": {"PBEsol": [-6.0, -7.7, -10.7, 0.0, 0.0, 5.3], "r²SCAN": [-5.4, -7.4, -11.6, 0.0, 0.0, 5.3], "RPBE": [-4.6, -6.9, -10.1, 0.0, 0.0, 4.7]}, "relaxation_volume_Å3": {"PBEsol": -10.9, "r²SCAN": -11.1, "RPBE": -10.9}}, "hop": {"largest_moves_between_its_ends": "W by (-1.2, 1.1, 0.0) Å", "barrier_eV": {"PBEsol": 0.51, "r²SCAN": 0.61, "RPBE": 0.58}, "migration_dipole_eV": {"PBEsol": [0.3, -1.4, -3.3, 0.0, 0.0, 5.3], "r²SCAN": [0.9, -1.1, -4.3, 0.0, 0.0, 5.3], "RPBE": [1.3, -1.0, -3.5, 0.0, 0.0, 4.7]}, "migration_volume_Å3": {"PBEsol": -1.9, "r²SCAN": -2.0, "RPBE": -1.5}, "slopes_of_the_barrier": {"meV_per_%_of_biaxial_strain": {"(0 0 1)": {"PBEsol": -15, "r²SCAN": -32, "RPBE": -29}}, "meV_per_%_of_strain_under_uniaxial_stress": {"[1 0 0]": {"PBEsol": -17, "r²SCAN": -24, "RPBE": -25}, "[1 1 0]": {"PBEsol": -64, "r²SCAN": -66, "RPBE": -58}, "[0 1 0]": {"PBEsol": 67, "r²SCAN": 60, "RPBE": 56}}}, "classical_rates_with_an_assumed_prefactor_of_1e13_per_s": {"at_400_°C": {"log10_of_hops_per_s": {"PBEsol": 9.2, "r²SCAN": 8.5, "RPBE": 8.7}, "factor_at_1_GPa_of_pressure": {"PBEsol": 1.2, "r²SCAN": 1.2, "RPBE": 1.2}, "range_of_the_methods_in_decades": 0.7}}}, "agreement_of_the_methods": "Each of the defect's volumes and slopes has 3 methods. Of the 7 that aren't close to zero, they agree on every sign, and their range is a median 16% of the largest size.", "series_in_PBEsol": {"hydrostatic_pressure": {"volume_change_%": [-1.5, 0.0, 1.5], "pressure_GPa": [1.85, 0.0, -1.74], "lowest_form": {"mean_distance_from_W_to_its_11_nearest_Ti_Å": [2.814, 2.826, 2.837], "mean_distance_from_an_empty_site_of_Ti_to_its_neighbours_Å": [2.815, 2.834, 2.854]}, "saddle": {"mean_distance_from_W_to_its_5_nearest_Ti_Å": [2.659, 2.667, 2.675], "mean_distance_from_an_empty_site_of_Ti_to_its_neighbours_Å": [2.767, 2.784, 2.801]}, "barrier_eV": [0.486, 0.508, 0.529]}, "biaxial_strain_on_(0 0 1)": {"strain_%": [-2.0, -1.0, 0.0, 1.0, 2.0], "stress_GPa": [-4.26, -2.1, 0.0, 2.02, 3.93], "volume_change_per_unit_strain": 1.18, "lowest_form": {"mean_distance_from_W_to_its_11_nearest_Ti_Å": [2.808, 2.816, 2.826, 2.836, 2.845], "mean_distance_from_an_empty_site_of_Ti_to_its_neighbours_Å": [2.818, 2.828, 2.834, 2.842, 2.85]}, "saddle": {"mean_distance_from_W_to_its_5_nearest_Ti_Å": [2.677, 2.672, 2.667, 2.662, 2.658], "mean_distance_from_an_empty_site_of_Ti_to_its_neighbours_Å": [2.762, 2.773, 2.784, 2.794, 2.803]}, "barrier_eV": [0.536, 0.524, 0.508, 0.493, 0.474]}, "uniaxial_stress_along_[1 0 0]_unless_another_is_named": {"strain_%": [-1.0, 0.0, 1.0], "stress_GPa": [-1.24, 0.0, 1.11], "volume_change_per_unit_strain": 0.34, "lowest_form": {"direction": ["[1 1 0]", null, "[0 1 0]"], "mean_distance_from_W_to_its_11_nearest_Ti_Å": [2.819, 2.826, 2.832], "mean_distance_from_an_empty_site_of_Ti_to_its_neighbours_Å": [2.835, 2.834, 2.833]}, "saddle": {"direction": ["[0 1 0]", null, "[1 1 0]"], "mean_distance_from_W_to_its_5_nearest_Ti_Å": [2.672, 2.667, 2.67], "mean_distance_from_an_empty_site_of_Ti_to_its_neighbours_Å": [2.782, 2.784, 2.785]}, "barrier_eV": [0.474, 0.508, 0.499]}}, "run_times": ["PBEsol relaxation and search for lower states of the perfect supercell, in the DFT code (96 atoms): 50 s on 32 vCPUs (AMD EPYC).", "PBEsol relaxation and search for lower states, in the DFT code (95 atoms): 536 s on 32 vCPUs (AMD EPYC).", "PBEsol relaxations and searches for lower states under strain of the perfect supercell, in the DFT code, 4 runs (96 atoms): 106 to 193 s each on 32 vCPUs (AMD EPYC).", "PBEsol relaxations and searches for lower states under strain, in the DFT code, 3 runs (95 atoms): 787 to 1,935 s each on 32 vCPUs (AMD EPYC, Intel Xeon).", "PBEsol saddle search, in the DFT code (95 atoms): 472 s on 32 vCPUs (AMD EPYC).", "PBEsol saddle search and search for lower states, in the DFT code (95 atoms): 1,610 s on 32 vCPUs (Intel Xeon).", "PBEsol saddle searches and searches for lower states under strain, in the DFT code, 3 runs (95 atoms): 1,357 to 3,649 s each on 32 vCPUs (Intel Xeon).", "r²SCAN relaxation and search for lower states of the perfect supercell, in the DFT code (96 atoms): 77 s on 32 vCPUs (AMD EPYC).", "r²SCAN relaxation and search for lower states, in the DFT code (95 atoms): 1,397 s on 32 vCPUs (AMD EPYC).", "r²SCAN saddle search and search for lower states, in the DFT code (95 atoms): 1,767 s on 32 vCPUs (Intel Xeon).", "RPBE relaxation and search for lower states of the perfect supercell, in the DFT code (96 atoms): 51 s on 32 vCPUs (AMD EPYC).", "RPBE relaxation and search for lower states, in the DFT code (95 atoms): 1,332 s on 32 vCPUs (Intel Xeon).", "RPBE saddle search and search for lower states, in the DFT code (95 atoms): 820 s on 32 vCPUs (Intel Xeon)."]}